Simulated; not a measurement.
{"formula": "CdInSbTe", "space_group": "R3m", "property": "infrared spectrum", "method": {"name": "r²SCAN+rVV10, from the harmonic vibrations at Γ and the Born charges, with the response to a field in r²SCAN", "program": "dft", "known_error": "In our tests of r²SCAN on 200 measured infrared and Raman lines of 41 crystals, half of the frequencies were within 1.6% and nine in ten within 7%, soft ones worst, but no intensity was compared with a measurement."}, "notes": ["By symmetry, the optical modes are 3A1 + 3E, seen in both Raman and infrared spectra.", "Only a few kinds of bond are examined in naming a mode's motion, so it may also stretch others.", "The lines are at their harmonic, transverse frequencies. Stability away from Γ wasn't calculated. Intensities are areas, averaged over directions and for a mole of the formula as it's written. A relative one has the largest as 100. Brackets give the direction of the field that is absorbed. Only the main shares of the kinetic energy are given.", "The remaining notes are on the crystal's structure and ground state.", "The ground state's two gaps alone don't show whether spin–orbit coupling has inverted the bands.", "Without spin–orbit coupling, a narrow gap in r²SCAN+rVV10 of a compound of Sb, Te, Hg or Tl can be too wide as well as too narrow.", "With spin–orbit coupling a gap in r²SCAN+rVV10 is usually too narrow, unless the bands are inverted, so it needn't be nearer the real one than the gap without."], "caution": "Some of these results are doubtful; see the notes after them.", "values": {"infrared_active_lines": 6, "strongest_line_cm-1": 182, "its_intensity_km_per_mol": 181, "total_intensity_km_per_mol": 524, "highest_polar_longitudinal_frequency_cm-1": 191, "lines": [{"frequency_cm-1": 29, "symmetry": "E (⊥ c)", "relative_intensity": 0, "raman_active": true, "kinetic_energy": "Cd 27%, In 26%, Sb 25%"}, {"frequency_cm-1": 115, "symmetry": "A1 (∥ c)", "relative_intensity": 11, "raman_active": true, "kinetic_energy": "Cd 40%, Te 33%"}, {"frequency_cm-1": 135, "symmetry": "E (⊥ c)", "relative_intensity": 84, "raman_active": true, "kinetic_energy": "Te 51%, Cd 49%"}, {"frequency_cm-1": 153, "symmetry": "A1 (∥ c)", "relative_intensity": 20, "raman_active": true, "kinetic_energy": "In 42%, Te 37%"}, {"frequency_cm-1": 163, "symmetry": "A1 (∥ c)", "relative_intensity": 75, "raman_active": true, "kinetic_energy": "Sb 52%, Cd 26%, In 19%", "motion": "stretches Cd–Sb"}, {"frequency_cm-1": 182, "symmetry": "E (⊥ c)", "relative_intensity": 100, "raman_active": true, "kinetic_energy": "In 50%, Sb 50%", "motion": "stretches In–Sb"}]}, "structure": {"cell": {"a": 4.605, "c": 22.666}, "sites": [["Cd", "3a", 0, 0, 0], ["In", "3a", 0, 0, 0.4961], ["Sb", "3a", 0, 0, 0.123], ["Te", "3a", 0, 0, 0.6217]], "relaxed_in": "r²SCAN+rVV10", "starting_structure": "a calculated one, made by putting other elements into a structure from the Materials Project or the Crystallography Open Database and relaxing it with the learned potential PET-OMat"}, "ground_state": {"method": "r²SCAN+rVV10", "program": "dft", "energy_above_hull_meV_per_atom": 17, "magnetic_order": "none"}, "notes_on_the_results": {"notes": ["The second strongest line, at 135 cm⁻¹, is 84% as strong as the strongest, so a small error could make them change places.", "The Born charges, as means over directions and each element's atoms, are 2.15 for Cd, 2.43 for In, −2.09 for Sb and −2.50 for Te.", "Spin–orbit coupling may invert the bands, and these values, which leave it out, could then be far off."]}, "run_times": {"this_property": ["r²SCAN+rVV10 finite-difference Γ-point phonons with their ground state (4 atoms, 256 k-points): 78 s on 4 vCPUs (Intel Xeon 6975P-C).", "r²SCAN DFPT permittivity and Born charges with their ground state (4 atoms, 256 k-points, further k-points of its own for the field's response): 3.6 min on 4 vCPUs (Intel Xeon Platinum 8259CL).", "Together these used 20 vCPU-minutes."]}}